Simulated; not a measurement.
{"material": "amorphous SiO₂/largely crystalline HfO₂ with an oxide layer of 75% Ti and 25% W", "family": "dipole layers between amorphous silica and largely crystalline hafnia", "design": {"dopant": "W", "codopant": "Ti", "share": 75}, "added_cations_1e14_per_cm2": {"Ti": 5.44, "W": 1.81}, "method": "Learned potentials made this structure. NEP89 quenched the two films, and PET-MAD relaxed them, and then, with every mass set to 25 u, melted the middle of the stack at 5000 K, held it at 3200 K for 4.5 ps, cooled it to 1400 K in 9 ps and then to 100 K, and relaxed it. r²SCAN at 500 eV (PAW, Γ point, dipole correction) then relaxed it for up to 12 steps, towards 0.12 eV/Å. Atoms tagged 0 stayed where the potentials put them, and those tagged 2 moved as one body. The undoped stacks' and crystalline oxides' values were calculated beforehand in the DFT code, with the same PAW files. A threshold shift is the vacuum step of a blank, which is the same stack with a layer of HfO₂, less this stack's.", "check_against_measurements": "This method missed its check: for six elements, differences between mean shifts were 0.32 V off, where 0.25 was allowed and predicting no change gives 0.44. That supports a large change's direction, and not its size. The other quantities are unchecked. Measured with Ti alone, in other stacks: about +0.25 V for 1 nm of its oxide (Maeng et al., Applied Physics Letters 96, 082905, 2010). No measured shift was compared for W.", "limits": "There is no silicon channel, gate metal or fixed charge, and the layer was put at the interface by hand. The potentials have no explicit long-range electrostatics. PET-MAD's energies favour large dipoles more than r²SCAN's do, so it probably exaggerates differences between layers. The slab's free faces can set its gap. The melt's height is fixed by an assumed volume for each oxide, which the added thickness mostly repeats.", "note": "This is one small glass. Its step scatters from glass to glass by 0.6 to 1.2 V, depending on the layer, so only the mean of many is a prediction. A state's shares are as the DFT code divides it among the atoms, and another division would give other shares.", "zero_of_the_shifts": "The blank only adds HfO₂ to HfO₂, which should shift nothing, yet its vacuum step lies 0.26 ± 0.05 V from that of the stack with no layer, for an unknown cause. So the zero of these shifts is unsure by about that much, and those from the blank were mostly more negative than the measured ones. This layer's mean shift is negative from the blank and positive from the stack with no layer, so the calculation doesn't show which way it moves a threshold.", "threshold_shift_of_all_cells_V": {"mean": -0.244, "standard_error": 0.078, "cells": 125, "mean_from_the_stack_with_no_layer": 0.011}, "r2SCAN": {"vacuum_step_hafnia_less_silica_eV": -1.817, "slab_gap_eV": 2.804, "highest_filled_state_shares": {"O": 0.94, "Si": 0.01, "Hf": 0.01, "Ti": 0.04, "W": 0.01}, "lowest_empty_state_shares": {"O": 0.24, "Si": 0.01, "Hf": 0.02, "Ti": 0.62, "W": 0.12}, "threshold_shift_V": 0.819, "largest_force_left_eV_per_angstrom": 0.099, "dopants": {"Ti": {"effective_coordination_number": 4.09, "oxygen_bond_angstrom": 1.865, "share_of_its_oxygens_on_Si": 0.25, "share_of_its_oxygens_on_Hf": 0.42}, "W": {"effective_coordination_number": 5.22, "oxygen_bond_angstrom": 1.872, "share_of_its_oxygens_on_Si": 0.09, "share_of_its_oxygens_on_Hf": 0.36}}, "Si_O_Si_bridges": 44, "oxygens_on_one_Si": 8, "O_O_bonds": 0}, "structure_from_the_learned_potentials": {"cell_angstrom": [10.5, 10.5, 30.0], "elements": "O O Si Si Si Si O Si O O O Si O O O O O O O O Si Si Si Si O O O O O O O Si O O O O O O Si O Si O O O Si Si Si Si O O Si Si Si O O O Si O O O O O O Si Si Si O O O O O O Hf O O O Hf O Hf O O Hf Hf O Hf O O O O Hf O Hf Hf O O O O O O O O O O O O O O O O Hf O O Hf Hf O Hf O O O O Hf Hf Hf O Hf Hf Hf Hf O O O O O O Hf O O O O Hf Hf O O Hf O Ti O O W O Ti Ti O O O O O O Ti O O O O O O Ti O W O Ti", "tags": "01000011111001110101001001000010001001101101101111101111101100010011000011211122222122212221112211222121211111121222211212121221121122211211212111111111111111111111111111", "positions_angstrom": [[1.488, 1.186, 7.261], [0.601, 3.693, 11.504], [5.208, 3.607, 6.605], [2.001, 6.512, 8.826], [0.108, 1.765, 7.956], [2.524, 10.424, 7.035], [0.09, 5.841, 13.0], [9.383, 0.504, 13.765], [2.568, 5.24, 12.217], [3.978, 3.099, 12.684], [7.614, 0.912, 10.168], [10.142, 4.735, 8.256], [2.964, 9.984, 8.554], [9.824, 9.775, 10.554], [3.966, 1.385, 10.478], [6.13, 8.349, 13.522], [0.076, 7.246, 5.462], [8.938, 1.954, 14.312], [6.92, 10.474, 6.474], [3.947, 0.553, 13.038], [5.449, 0.636, 6.808], [6.545, 5.991, 6.747], [4.032, 5.834, 11.837], [3.738, 6.014, 6.47], [5.057, 3.62, 8.222], [6.61, 3.617, 10.133], [7.717, 6.801, 5.991], [5.443, 2.107, 6.128], [2.614, 6.814, 5.638], [1.752, 9.341, 6.103], [2.33, 7.313, 10.152], [5.653, 4.68, 9.285], [9.348, 0.839, 7.446], [1.266, 7.563, 7.83], [7.454, 8.864, 11.203], [9.539, 5.99, 7.435], [3.376, 6.123, 8.055], [4.395, 9.309, 10.366], [10.098, 7.263, 13.599], [9.103, 8.836, 6.576], [4.463, 1.698, 12.028], [0.054, 1.95, 9.592], [10.342, 3.314, 7.475], [8.666, 2.732, 11.496], [7.197, 2.306, 10.919], [9.23, 7.217, 6.391], [1.136, 4.649, 12.689], [7.525, 8.681, 12.828], [4.632, 5.355, 10.383], [9.315, 4.317, 9.583], [9.926, 3.148, 10.562], [4.172, 0.146, 9.433], [3.142, 8.473, 10.993], [8.51, 7.462, 13.306], [0.262, 8.391, 12.668], [1.988, 9.599, 11.296], [0.434, 9.693, 11.752], [7.96, 9.428, 8.671], [1.166, 3.756, 14.062], [8.122, 10.145, 13.272], [6.523, 4.466, 6.179], [3.907, 4.44, 6.042], [3.986, 0.092, 6.288], [8.214, 9.894, 10.199], [1.427, 7.761, 6.213], [8.323, 10.082, 7.244], [6.102, 1.83, 12.01], [3.856, 7.46, 12.059], [5.176, 6.732, 6.28], [1.083, 5.178, 8.866], [6.45, 5.825, 8.398], [5.37, 0.556, 8.427], [7.724, 1.789, 20.45], [10.466, 7.387, 15.183], [7.529, 4.283, 22.716], [3.933, 10.479, 16.297], [3.97, 1.601, 20.344], [2.337, 6.125, 20.83], [7.53, 8.064, 24.095], [0.534, 6.818, 22.514], [4.029, 4.289, 22.726], [5.78, 5.4, 22.999], [4.027, 8.067, 24.101], [7.561, 0.394, 19.075], [5.78, 0.156, 23.008], [0.529, 4.288, 22.725], [9.279, 1.518, 24.488], [4.088, 5.459, 18.82], [2.278, 1.523, 24.495], [4.029, 2.819, 24.119], [5.779, 1.52, 24.485], [0.324, 6.669, 20.368], [7.564, 6.923, 20.417], [0.654, 5.129, 19.143], [2.279, 9.215, 24.532], [2.279, 3.968, 24.538], [7.107, 3.743, 17.305], [9.372, 2.79, 20.141], [9.276, 3.964, 24.537], [0.532, 9.542, 22.715], [4.022, 1.57, 22.532], [5.789, 8.121, 20.764], [2.278, 6.773, 24.479], [6.5, 1.349, 16.448], [7.528, 1.566, 22.53], [9.718, 1.851, 16.758], [1.406, 1.314, 15.591], [6.618, 3.435, 14.598], [9.201, 4.146, 15.76], [5.401, 6.876, 14.646], [5.952, 2.843, 20.157], [4.017, 6.818, 22.515], [9.307, 9.452, 19.336], [0.531, 8.065, 24.1], [5.781, 9.211, 24.527], [2.279, 0.161, 23.013], [7.529, 9.538, 22.709], [4.138, 8.367, 18.819], [4.589, 0.613, 18.639], [4.028, 9.542, 22.716], [0.538, 1.708, 20.351], [0.529, 2.818, 24.12], [2.282, 4.48, 18.479], [9.28, 6.768, 24.467], [5.807, 4.34, 18.854], [9.279, 5.399, 22.999], [2.279, 5.405, 23.004], [4.182, 6.852, 20.366], [1.509, 3.789, 16.801], [5.782, 3.965, 24.538], [7.189, 5.804, 18.712], [2.351, 0.537, 20.862], [5.777, 6.771, 24.466], [0.531, 1.57, 22.533], [7.529, 2.816, 24.116], [9.398, 0.355, 20.919], [9.141, 5.612, 20.909], [9.278, 9.209, 24.525], [9.205, 8.093, 20.791], [5.903, 9.56, 19.363], [9.281, 0.155, 23.008], [7.523, 8.419, 18.926], [7.528, 6.812, 22.512], [8.132, 5.526, 16.893], [1.574, 9.503, 16.937], [7.86, 2.766, 15.654], [4.402, 7.892, 16.001], [2.082, 6.972, 17.242], [0.159, 0.271, 16.721], [5.162, 5.497, 12.981], [2.927, 0.312, 14.573], [0.333, 7.708, 16.992], [2.382, 9.298, 14.378], [0.269, 0.564, 18.714], [9.624, 6.564, 17.615], [5.744, 5.549, 20.804], [0.505, 8.203, 19.075], [4.361, 5.103, 15.296], [4.849, 3.871, 14.165], [5.644, 0.355, 20.922], [6.98, 6.458, 15.677], [2.307, 2.874, 19.786], [9.952, 10.237, 15.082], [4.172, 2.338, 15.348], [4.372, 3.017, 17.927], [3.202, 8.414, 17.154], [0.117, 0.517, 12.687], [4.789, 1.528, 16.834], [9.56, 9.32, 17.255], [0.445, 3.113, 15.586]]}, "structure_after_r2SCAN": {"cell_angstrom": [10.5, 10.5, 30.0], "elements": "O O Si Si Si Si O Si O O O Si O O O O O O O O Si Si Si Si O O O O O O O Si O O O O O O Si O Si O O O Si Si Si Si O O Si Si Si O O O Si O O O O O O Si Si Si O O O O O O Hf O O O Hf O Hf O O Hf Hf O Hf O O O O Hf O Hf Hf O O O O O O O O O O O O O O O O Hf O O Hf Hf O Hf O O O O Hf Hf Hf O Hf Hf Hf Hf O O O O O O Hf O O O O Hf Hf O O Hf O Ti O O W O Ti Ti O O O O O O Ti O O O O O O Ti O W O Ti", "tags": "01000011111001110101001001000010001001101101101111101111101100010011000011211122222122212221112211222121211111121222211212121221121122211211212111111111111111111111111111", "positions_angstrom": [[1.488, 1.186, 7.261], [0.666, 3.677, 11.459], [5.208, 3.607, 6.605], [2.001, 6.512, 8.826], [0.108, 1.765, 7.956], [2.524, 10.424, 7.035], [0.135, 5.798, 12.95], [9.502, 0.468, 13.714], [2.632, 5.241, 12.213], [4.044, 3.079, 12.677], [7.683, 0.918, 10.16], [10.142, 4.735, 8.256], [2.964, 9.984, 8.554], [9.868, 9.721, 10.51], [3.979, 1.387, 10.474], [6.224, 8.332, 13.535], [0.076, 7.246, 5.462], [9.139, 1.936, 14.256], [6.92, 10.474, 6.474], [4.045, 0.502, 12.989], [5.449, 0.636, 6.808], [6.545, 5.991, 6.747], [4.09, 5.837, 11.84], [3.738, 6.014, 6.47], [5.057, 3.62, 8.222], [6.632, 3.614, 10.118], [7.717, 6.801, 5.991], [5.443, 2.107, 6.128], [2.614, 6.814, 5.638], [1.752, 9.341, 6.103], [2.35, 7.301, 10.155], [5.653, 4.68, 9.285], [9.348, 0.839, 7.446], [1.266, 7.563, 7.83], [7.492, 8.872, 11.201], [9.539, 5.99, 7.435], [3.376, 6.123, 8.055], [4.44, 9.298, 10.333], [10.191, 7.235, 13.542], [9.103, 8.836, 6.576], [4.516, 1.682, 12.005], [0.058, 1.939, 9.59], [10.342, 3.314, 7.475], [8.699, 2.747, 11.501], [7.244, 2.312, 10.897], [9.23, 7.217, 6.391], [1.204, 4.627, 12.641], [7.602, 8.686, 12.817], [4.656, 5.346, 10.389], [9.33, 4.317, 9.59], [9.955, 3.146, 10.554], [4.172, 0.146, 9.433], [3.198, 8.457, 10.965], [8.61, 7.478, 13.268], [0.376, 8.362, 12.625], [2.052, 9.596, 11.242], [0.498, 9.657, 11.686], [7.96, 9.428, 8.671], [1.283, 3.718, 13.994], [8.2, 10.149, 13.261], [6.523, 4.466, 6.179], [3.907, 4.44, 6.042], [3.986, 0.092, 6.288], [8.252, 9.888, 10.185], [1.427, 7.761, 6.213], [8.323, 10.082, 7.244], [6.15, 1.82, 11.985], [3.922, 7.458, 12.03], [5.176, 6.732, 6.28], [1.083, 5.178, 8.866], [6.45, 5.825, 8.398], [5.37, 0.556, 8.427], [7.984, 1.738, 20.33], [10.592, 7.31, 15.127], [7.784, 4.244, 22.6], [4.128, 10.401, 16.22], [4.218, 1.548, 20.228], [2.581, 6.083, 20.732], [7.784, 8.024, 23.978], [0.789, 6.778, 22.397], [4.284, 4.249, 22.609], [6.034, 5.36, 22.883], [4.282, 8.027, 23.984], [7.814, 0.331, 18.981], [6.034, 0.116, 22.891], [0.784, 4.248, 22.609], [9.534, 1.478, 24.371], [4.331, 5.412, 18.713], [2.533, 1.483, 24.379], [4.284, 2.779, 24.002], [6.034, 1.48, 24.369], [0.574, 6.603, 20.236], [7.807, 6.865, 20.3], [0.941, 5.043, 19.043], [2.534, 9.176, 24.415], [2.534, 3.928, 24.422], [7.352, 3.695, 17.222], [9.63, 2.725, 19.99], [9.53, 3.924, 24.42], [0.787, 9.502, 22.599], [4.276, 1.53, 22.416], [6.038, 8.064, 20.655], [2.532, 6.733, 24.362], [6.707, 1.294, 16.341], [7.782, 1.526, 22.414], [9.876, 1.763, 16.673], [1.578, 1.219, 15.511], [6.807, 3.409, 14.504], [9.423, 4.086, 15.702], [5.617, 6.802, 14.651], [6.215, 2.79, 20.044], [4.272, 6.778, 22.398], [9.552, 9.389, 19.257], [0.786, 8.026, 23.984], [6.036, 9.172, 24.41], [2.534, 0.122, 22.896], [7.784, 9.498, 22.592], [4.331, 8.322, 18.761], [4.822, 0.544, 18.535], [4.282, 9.503, 22.599], [0.8, 1.664, 20.226], [0.784, 2.779, 24.003], [2.546, 4.413, 18.333], [9.535, 6.728, 24.351], [6.041, 4.296, 18.756], [9.534, 5.359, 22.883], [2.534, 5.366, 22.888], [4.417, 6.804, 20.256], [1.712, 3.674, 16.711], [6.037, 3.925, 24.421], [7.407, 5.754, 18.606], [2.608, 0.482, 20.753], [6.032, 6.731, 24.349], [0.786, 1.53, 22.416], [7.784, 2.777, 23.999], [9.663, 0.31, 20.806], [9.392, 5.555, 20.786], [9.533, 9.169, 24.409], [9.451, 8.035, 20.694], [6.145, 9.498, 19.26], [9.535, 0.116, 22.892], [7.768, 8.361, 18.83], [7.782, 6.772, 22.395], [8.396, 5.483, 16.826], [1.755, 9.394, 16.807], [8.036, 2.739, 15.58], [4.649, 7.817, 16.013], [2.296, 6.888, 17.144], [0.327, 0.195, 16.63], [5.232, 5.491, 12.972], [3.088, 0.182, 14.536], [0.55, 7.636, 16.912], [2.581, 9.154, 14.304], [0.54, 0.519, 18.586], [9.852, 6.522, 17.637], [5.984, 5.495, 20.697], [0.775, 8.178, 18.992], [4.626, 5.02, 15.328], [5.02, 3.818, 14.119], [5.89, 0.298, 20.808], [7.251, 6.399, 15.598], [2.561, 2.808, 19.662], [10.103, 10.166, 14.992], [4.358, 2.271, 15.265], [4.608, 2.951, 17.833], [3.395, 8.361, 17.098], [0.193, 0.487, 12.603], [4.993, 1.463, 16.733], [9.756, 9.245, 17.172], [0.612, 3.028, 15.507]]}, "run_times": ["melt and quench of 2 cells with the learned potential PET-MAD, 64 runs (170 atoms): 3,708 to 6,446 s each on 4 vCPUs (AMD EPYC).", "r²SCAN relaxation, 128 runs (170 atoms): 111 to 1,023 s each on 16 vCPUs (AMD EPYC, Intel Xeon).", "HSE06 single point, 4 runs (170 atoms): 633 to 946 s each on 16 vCPUs (AMD EPYC, Intel Xeon)."]}